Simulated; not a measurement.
{"film": "amorphous In–Ga oxide (In:Ga = 1:1)", "defect": "one added H", "series": "Added H atoms in amorphous In–Ga oxide (In:Ga = 1:1), from site to site", "method": "Plane-wave PAW DFT in our DFT code, at the one k-point (¼, ¼, ¼) and at the film's own fixed lattice. r²SCAN found the structures, with the middle of a smooth cutoff at 330 eV in the searches and then at 540 eV. HSE06, DD-PBE0 and HISS are single points at those structures, at 510 eV. DD-PBE0 has 1/ε∞ = 0.275 of exact exchange, by the film's calculated ε∞, and HISS is a double range-separated hybrid. An even number of electrons was relaxed without spin, and then tested for a lower magnetic state in r²SCAN, but in the hybrids only at saddles with a narrow gap. \"HSE06, relaxed\" is no single point, but has each structure converged again in HSE06. At each charge DFT relaxed starting structures about the site, and for a full shell that stayed there a learned potential proposed more. The lowest form at the site was taken, which needn't be the lowest in the cell. Where hops were searched, it then settled, step by step, into any lower minimum that it reaches with its electrons kept, either over less than 0.2 eV or, if that minimum is no hop away, by a way no higher than its lowest hop. Values are for the settled form unless they say otherwise. H was searched throughout one sphere, of radius 3.5 Å about an O, so its forms lie at different places. At +1 it's a hydroxyl. At −1 it was searched as H⁻ on metal, and separately as a hydroxyl beside two electrons that metals trap within 4.2 Å of the H, and a level takes the lower of those in each method unless it says otherwise. That second search mostly began by drawing two metals together as the O between them made way. It had no learned potential, hops or settling, so how fast its form arises is unknown, and charge 0 wasn't started from it. A hop moves an O or H by over 1.5 Å to another site, or changes what an H is bonded to. It keeps any trapped electrons at every minimum and saddle on its way, and in r²SCAN has a barrier back of at least 0.15 eV. Its barrier is r²SCAN's highest saddle over the start, with no zero-point energy or correction for images. Where it has several, those within 0.1 eV of that one were tested too, and some lower ones, as where its prefactor is large. Its rate adds the waiting time over any of them that lengthens the wait by a quarter or more in some method. An untested one may still be the slowest. A rate is along that one way, and counts no time in any minimum but the start. A hop's end may fall further. A single hop may be undone, so these aren't the activation energies of diffusion. Climbing-image nudged elastic bands (NEBs) ran towards the likeliest neighbouring minima. A saddle was sought at each hump, and any that converged was relaxed down both sides, until saddles, or NEBs with no hump, joined the two ends, or a few rounds had run. The lowest hops found are given, with each sort of end in turn. Rates are from harmonic transition-state theory with quantum modes and no thermal expansion, times Skodje and Truhlar's tunnelling factor for a parabolic barrier. A prefactor is one saddle's rate divided by exp(−barrier/kT), so it includes the zero-point energy, which the barrier leaves out. Every method's rate has r²SCAN's prefactor, in which any other mode within 15 cm⁻¹ of zero counts as 15. The modes are the whole cell's, at the lower cutoff. Structures and charges are r²SCAN's. In, Ga and Zn count as bonded to O within 2.65, 2.35 and 2.5 Å, and to H within 2.45, 2.2 and 2.25. A bond to O is broken or made if it passes that by 0.15 Å on both sides. Coordinates are in Å from the O, the vacant site, the H or the middle of two H.", "film's_making": "The film is modelled by 8 cubic, periodic and stoichiometric cells of 180 atoms, with no surface and no hydrogen of their own. A learned potential cooled each from a melt, at 10 K/ps from 1,900 to 700 K, at no pressure. r²SCAN relaxed the cells to zero pressure, though a cube keeps a shear stress of about 1 GPa, and aged them: it put a vacancy (neutral, and +2) or a proton at each O, or a hydride beside each metal atom, relaxed, undid that and relaxed again, and kept any form that was over 0.04 eV lower with no O–O or metal–metal bond. A wider search can still find lower ones. A sputtered or ALD film isn't made so, and its structure may differ.", "known_errors": "At 34 sites r²SCAN's search was repeated with twice the effort and another seed. Of their 50 lowest barriers, 37 stayed within 0.05 eV. The rest moved by a median of 24%, and three several-fold, mostly as the defect began in another form. At the full cutoff and with opposite finite differences, 12 hops' r²SCAN prefactors moved by 0.08 of a decade (root mean square; 20%), but the harmonic approximation itself wasn't tested. Converged again in cells eight times as large, in r²SCAN at the lower cutoff, 61 barriers moved by 0.10 eV (root mean square; 12% of their mean), and most where the defect rearranges the film widely. Nine more had saddles whose filled level lay over r²SCAN's conduction edge or within 0.3 eV of it, and at least four of those ionised. Even with their electrons kept at the defect, the nine fell by 25% on average (17% in HSE06 at those structures), and two by over 75%. At the same structures, 31 r²SCAN barriers differed in VASP by 0.05 eV (root mean square; 6%). Against the RPA at the same structures, 36 barriers of defects with H were on average 12% lower in r²SCAN, and 7 to 8% in HSE06 and DD-PBE0, while HISS's scattered by 12%. For 24 of bare vacancies, the root mean square difference was 5% in HSE06 and DD-PBE0, 10% in r²SCAN and 14% in HISS. ", "lab_check": "We found no measurement of single hops in a film, or of H⁻'s, so only H⁺'s long-range diffusion was tested. For H⁺ in crystalline In₂O₃, HSE06's diffusivity at 450 °C was 6 times the measured one, within our bar of 30 times, but its activation energy was 44% (0.21 eV) too high, which misses our bar of 25%. In amorphous InGaZnO₄, HSE06's diffusivity (a geometric mean of eight cells) was off from four measured ones by a factor of 12 (from the logarithms' root mean square), within the bar of 30, being about 12 times too low at 100 °C and 19 times too high at 400. Its activation energy was 54% (0.44 eV) over the slope through those four, which misses the bar of 25%, and the other methods' were 46 to 68% over. The search was widened after the first comparison, in which HSE06 had a factor of 14 and 61%. The four are from one study, by way of a later paper's figure, of films rich in H whose ratio we took to be 1:1:1, and don't lie on one line: deuterium's slope up to 200 °C is 0.89 eV, and H's from 300 °C is 1.29. In crystalline ZnO, where we set no bar as measured slopes disagree, HSE06's diffusivity at 300 °C was about 85 times two measured ones, which traps may lower. Models of films' anneals and transistors' drift that were built on like calculations have missed their tests against measurements.", "cell": {"atoms": "In36 Ga36 O108", "side_Å": 13.14, "film's_density_g/cm³": 6.02}, "site": "cell 1, site 124, an O that was chosen at random, apart from its cell's others", "charges": [{"charge": "+1", "start": {"hydrogen_is": "a hydroxyl", "hydrogen": [{"nearest_O_Å": 1.008, "next_O_Å": 1.6, "between_those_O_Å": 2.6, "nearest_O's_metals": "Ga at 1.96 Å (5 O), In at 2.09 Å (6 O)", "Bader_charge_e": 0.64}]}, "search": "16 relaxations at neighbouring places, 33 NEBs and 39 saddles, after pooling with another search in this cell", "hops": [{"hop": "the proton moves to another O", "saddles_on_the_way": 1, "H_moves_Å": [0.71], "film's_change": {"furthest_move": "O by 1.45 Å", "move_over_0.5_Å": "3 O, 1 Ga and 1 In", "bonds_broken": "2 In–O and 1 Ga–O", "bonds_made": "1 In–O and 2 Ga–O"}, "saddle": {"its_unstable_mode_moves_most": "O", "hydrogen": [{"nearest_O_Å": 1.051, "next_O_Å": 1.48, "between_those_O_Å": 2.51, "nearest_O's_metals": "Ga at 2.00 Å (4 O), In at 2.19 Å (6 O), In at 2.35 Å (6 O)", "Bader_charge_e": 0.64}], "moving_O's_metals": "Ga at 1.81 Å (4 O), In at 1.99 Å (5 O)", "atoms_within_3.5_Å_of_the_moving_O_xyz": "O 0.00 0.00 0.00; Ga -1.46 0.93 0.51; In 0.97 -0.08 -1.74; O -0.45 2.38 1.23; In 1.53 2.18 0.75; O 2.10 -0.98 1.66; Ga -1.09 -2.73 -0.16; O 2.48 1.42 -0.95; O -1.56 -1.94 -1.73; O -2.14 0.39 2.15; O -3.00 0.50 -0.42; Ga 2.25 -2.10 0.23; O 0.70 -3.06 -0.21; O 2.72 -1.23 -1.40; O -2.25 -2.16 1.21; O 0.44 1.30 -3.16", "imaginary_wavenumber_cm⁻¹": 112}, "end": {"hydrogen_is": "a hydroxyl", "hydrogen": [{"nearest_O_Å": 0.997, "next_O_Å": 1.74, "between_those_O_Å": 2.7, "nearest_O's_metals": "In at 2.14 Å (6 O), In at 2.26 Å (6 O)", "Bader_charge_e": 0.63}]}, "end_over_the_start_eV": {"r²SCAN": 0.17, "HSE06": -0.03, "DD-PBE0": -0.08, "HISS": -0.29, "HSE06, relaxed": -0.03}, "barrier_eV": {"r²SCAN": 0.58, "HSE06": 0.47, "DD-PBE0": 0.45, "HISS": 0.35, "HSE06, relaxed": 0.48}, "barrier's_range_across_methods": {"eV": 0.23, "percent_of_their_mean": 50}, "zero-point_change_eV": 0.01, "rates": {"100 °C": {"prefactor_THz": 13.0, "log10_of_the_rate_per_second": {"r²SCAN": 5.2, "HSE06": 6.8, "DD-PBE0": 7.1, "HISS": 8.3, "HSE06, relaxed": 6.7}, "range_in_decades": 3.1, "H's_rate_over_D's": 1.3}, "250 °C": {"prefactor_THz": 13.0, "log10_of_the_rate_per_second": {"r²SCAN": 7.5, "HSE06": 8.6, "DD-PBE0": 8.8, "HISS": 9.7, "HSE06, relaxed": 8.5}, "range_in_decades": 2.2, "H's_rate_over_D's": 1.2}, "400 °C": {"prefactor_THz": 12.0, "log10_of_the_rate_per_second": {"r²SCAN": 8.7, "HSE06": 9.6, "DD-PBE0": 9.7, "HISS": 10.5, "HSE06, relaxed": 9.5}, "range_in_decades": 1.7, "H's_rate_over_D's": 1.1}}}, {"hop": "the proton moves to another O", "saddles_on_the_way": 2, "H_moves_Å": [3.33], "film's_change": {"furthest_move": "O by 0.33 Å", "bonds_made": "1 Ga–O"}, "saddle": {"its_unstable_mode_moves_most": "H", "hydrogen": [{"nearest_O_Å": 1.173, "next_O_Å": 1.28, "between_those_O_Å": 2.41, "nearest_O's_metals": "Ga at 1.92 Å (4 O), In at 2.28 Å (5 O), In at 2.44 Å (6 O)", "Bader_charge_e": 0.6}], "atoms_within_3.5_Å_of_the_moving_H_xyz": "H 0.00 0.00 0.00; O 0.55 0.07 -1.03; O -0.15 -0.10 1.26; Ga 1.88 -0.88 -0.01; O -2.04 1.28 -0.39; In -0.49 2.04 -1.50; Ga -0.87 -1.78 1.68; O 1.09 -2.25 1.01; In -1.63 1.17 1.83; O 2.90 0.56 0.63; O -2.07 -2.19 0.27; O -1.71 -1.32 -2.22; Ga -2.81 -0.13 -1.37; In -0.01 -0.63 -3.29", "imaginary_wavenumber_cm⁻¹": 765}, "end": {"hydrogen_is": "a hydroxyl", "hydrogen": [{"nearest_O_Å": 0.973, "next_O_Å": 2.19, "between_those_O_Å": 2.83, "nearest_O's_metals": "Ga at 1.97 Å (5 O), In at 2.33 Å (6 O), In at 2.41 Å (5 O)", "Bader_charge_e": 0.59}]}, "end_over_the_start_eV": {"r²SCAN": 0.57, "HSE06": 0.64, "DD-PBE0": 0.65, "HISS": 0.74, "HSE06, relaxed": 0.64}, "barrier_eV": {"r²SCAN": 0.79, "HSE06": 0.82, "DD-PBE0": 0.84, "HISS": 0.92, "HSE06, relaxed": 0.83}, "barrier's_range_across_methods": {"eV": 0.13, "percent_of_their_mean": 16}, "zero-point_change_eV": -0.11, "other_saddles_that_slow_it": [{"over_r²SCAN's_highest_eV": {"r²SCAN": -0.14, "HSE06": -0.16, "DD-PBE0": -0.18, "HISS": -0.25}, "imaginary_wavenumber_cm⁻¹": 277, "zero-point_change_eV": 0.0, "prefactor_THz": {"100 °C": 3.4, "250 °C": 4.1, "400 °C": 4.7}}], "rates": {"100 °C": {"prefactor_THz": 150.0, "log10_of_the_rate_per_second": {"r²SCAN": 3.4, "HSE06": 2.9, "DD-PBE0": 2.8, "HISS": 1.8, "HSE06, relaxed": 2.8}, "range_in_decades": 1.6, "H's_rate_over_D's": 2.5}, "250 °C": {"prefactor_THz": 58.0, "log10_of_the_rate_per_second": {"r²SCAN": 6.0, "HSE06": 5.7, "DD-PBE0": 5.6, "HISS": 4.9, "HSE06, relaxed": 5.6}, "range_in_decades": 1.1, "H's_rate_over_D's": 1.8}, "400 °C": {"prefactor_THz": 36.0, "log10_of_the_rate_per_second": {"r²SCAN": 7.4, "HSE06": 7.2, "DD-PBE0": 7.1, "HISS": 6.6, "HSE06, relaxed": 7.2}, "range_in_decades": 0.8, "H's_rate_over_D's": 1.6}}, "notes": ["Its rates, and H's over D's (in r²SCAN), count the other saddle given too, while the barrier and the prefactor beside them are those of r²SCAN's highest alone. A height over it is from single points at both saddles, as the search left them, with spin tested only at a narrow gap. Relaxed HSE06 takes HSE06's."]}, {"hop": "the proton moves to another O", "saddles_on_the_way": 1, "H_moves_Å": [1.7], "film's_change": {"furthest_move": "O by 0.38 Å", "bonds_made": "1 Ga–O"}, "saddle": {"its_unstable_mode_moves_most": "H", "hydrogen": [{"nearest_O_Å": 1.173, "next_O_Å": 1.34, "between_those_O_Å": 2.49, "nearest_O's_metals": "Ga at 1.93 Å (4 O), Ga at 1.96 Å (5 O)", "Bader_charge_e": 0.62}], "atoms_within_3.5_Å_of_the_moving_H_xyz": "H 0.00 0.00 0.00; O 0.98 0.14 -0.63; O -1.18 -0.42 0.47; Ga 0.31 -1.40 -1.59; O 0.85 0.00 2.38; Ga 1.19 1.71 1.73; O -0.33 -2.70 -0.39; Ga 1.39 1.80 -1.59; O -0.77 -0.48 -2.72; O 0.88 2.80 0.20; In -2.83 0.78 0.52; Ga -2.10 -2.13 0.41", "imaginary_wavenumber_cm⁻¹": 962}, "end": {"hydrogen_is": "a hydroxyl", "hydrogen": [{"nearest_O_Å": 0.983, "next_O_Å": 2.03, "between_those_O_Å": 2.93, "nearest_O's_metals": "Ga at 2.04 Å (5 O), Ga at 2.06 Å (5 O), In at 2.62 Å (6 O)", "Bader_charge_e": 0.6}]}, "end_over_the_start_eV": {"r²SCAN": 0.84, "HSE06": 0.91, "DD-PBE0": 0.92, "HISS": 1.03, "HSE06, relaxed": 0.93}, "barrier_eV": {"r²SCAN": 1.12, "HSE06": 1.16, "DD-PBE0": 1.18, "HISS": 1.28, "HSE06, relaxed": 1.18}, "barrier's_range_across_methods": {"eV": 0.16, "percent_of_their_mean": 14}, "zero-point_change_eV": -0.11, "rates": {"100 °C": {"prefactor_THz": 140.0, "log10_of_the_rate_per_second": {"r²SCAN": -1.0, "HSE06": -1.6, "DD-PBE0": -1.8, "HISS": -3.2, "HSE06, relaxed": -1.7}, "range_in_decades": 2.2, "H's_rate_over_D's": 4.1}, "250 °C": {"prefactor_THz": 46.0, "log10_of_the_rate_per_second": {"r²SCAN": 2.9, "HSE06": 2.4, "DD-PBE0": 2.3, "HISS": 1.3, "HSE06, relaxed": 2.3}, "range_in_decades": 1.6, "H's_rate_over_D's": 2.6}, "400 °C": {"prefactor_THz": 27.0, "log10_of_the_rate_per_second": {"r²SCAN": 5.0, "HSE06": 4.7, "DD-PBE0": 4.6, "HISS": 3.8, "HSE06, relaxed": 4.6}, "range_in_decades": 1.2, "H's_rate_over_D's": 2.1}}}]}, {"charge": "−1", "start": {"hydrogen_is": "H on metal", "hydrogen": [{"nearest_O_Å": 2.256, "its_metals": "Ga at 1.55 Å (3 O), In at 1.92 Å (4 O)", "Bader_charge_e": -0.43}]}, "search": "41 relaxations at neighbouring places, 14 NEBs and 19 saddles", "ionising": "It can give electrons to the conduction band, as it becomes a hydroxyl. In r²SCAN the lowest such way found has its top 1.34 eV over the start. That is only an upper bound, and has no rate, since the band lies well over its true edge at this k-point.", "hops": [{"hop": "H moves among the metals", "saddles_on_the_way": 3, "H_moves_Å": [2.56], "film's_change": {"furthest_move": "O by 1.71 Å", "move_over_0.5_Å": "3 O", "bonds_broken": "1 In–O and 1 Ga–O", "bonds_made": "1 In–O and 1 Ga–O"}, "saddle": {"its_unstable_mode_moves_most": "H", "hydrogen": [{"nearest_O_Å": 2.163, "its_metals": "In at 1.83 Å (4 O), In at 2.03 Å (5 O)", "Bader_charge_e": -0.43}], "atoms_within_3.5_Å_of_the_moving_H_xyz": "H 0.00 0.00 0.00; In -0.19 -0.62 -1.71; In 0.38 1.92 0.52; O -1.33 0.94 1.43; O 1.51 0.63 -1.62; O -1.93 -1.31 -0.65; In -1.54 -1.27 1.51; O 2.18 0.73 1.04; Ga 2.95 -0.33 -0.87; O 0.76 -2.53 -1.65; In -3.04 0.89 -0.06; O 0.02 -2.52 1.97; O -2.26 1.04 -2.08; O -1.59 2.96 -0.29", "imaginary_wavenumber_cm⁻¹": 188}, "end": {"hydrogen_is": "H on metal", "hydrogen": [{"nearest_O_Å": 2.26, "its_metals": "In at 1.87 Å (4 O), In at 1.99 Å (5 O)", "Bader_charge_e": -0.47}]}, "end_over_the_start_eV": {"r²SCAN": 0.48, "HSE06": 0.43, "DD-PBE0": 0.43, "HISS": 0.46, "HSE06, relaxed": 0.43}, "barrier_eV": {"r²SCAN": 1.03, "HSE06": 1.07, "DD-PBE0": 1.1, "HISS": 1.22, "HSE06, relaxed": 1.07}, "barrier's_range_across_methods": {"eV": 0.2, "percent_of_their_mean": 18}, "zero-point_change_eV": -0.08, "rates": {"100 °C": {"prefactor_THz": 87.0, "log10_of_the_rate_per_second": {"r²SCAN": 0.0, "HSE06": -0.6, "DD-PBE0": -0.9, "HISS": -2.6, "HSE06, relaxed": -0.5}, "range_in_decades": 2.6, "H's_rate_over_D's": 1.5}, "250 °C": {"prefactor_THz": 57.0, "log10_of_the_rate_per_second": {"r²SCAN": 3.9, "HSE06": 3.4, "DD-PBE0": 3.2, "HISS": 2.0, "HSE06, relaxed": 3.5}, "range_in_decades": 1.9, "H's_rate_over_D's": 1.4}, "400 °C": {"prefactor_THz": 47.0, "log10_of_the_rate_per_second": {"r²SCAN": 6.0, "HSE06": 5.6, "DD-PBE0": 5.5, "HISS": 4.5, "HSE06, relaxed": 5.7}, "range_in_decades": 1.5, "H's_rate_over_D's": 1.3}}}, {"hop": "H moves among the metals", "saddles_on_the_way": 2, "H_moves_Å": [3.24], "film's_change": {"furthest_move": "O by 1.34 Å", "move_over_0.5_Å": "2 O and 1 Ga", "bonds_broken": "1 In–O and 1 Ga–O", "bonds_made": "1 In–O and 1 Ga–O"}, "saddle": {"its_unstable_mode_moves_most": "H", "hydrogen": [{"nearest_O_Å": 2.325, "its_metals": "Ga at 1.79 Å (4 O), In at 2.03 Å (4 O)", "Bader_charge_e": -0.47}], "atoms_within_3.5_Å_of_the_moving_H_xyz": "H 0.00 0.00 0.00; Ga -0.26 1.70 0.48; In -1.41 -1.13 0.92; O 1.55 1.73 0.08; O -1.68 0.81 1.43; O 1.98 -1.61 0.39; O -1.95 -1.54 -1.02; Ga 1.67 -1.02 2.15; O -1.67 2.57 -0.43; O -0.61 -3.03 1.09; O 0.33 -0.32 3.34; Ga 3.26 -0.94 -0.77", "imaginary_wavenumber_cm⁻¹": 182}, "end": {"hydrogen_is": "H on metal", "hydrogen": [{"nearest_O_Å": 2.506, "its_metals": "Ga at 1.60 Å (4 O)", "Bader_charge_e": -0.43}]}, "end_over_the_start_eV": {"r²SCAN": 0.2, "HSE06": 0.24, "DD-PBE0": 0.26, "HISS": 0.33, "HSE06, relaxed": 0.21}, "barrier_eV": {"r²SCAN": 1.52, "HSE06": 1.43, "DD-PBE0": 1.43, "HISS": 1.44, "HSE06, relaxed": 1.43}, "barrier's_range_across_methods": {"eV": 0.09, "percent_of_their_mean": 6}, "zero-point_change_eV": -0.05, "rates": {"100 °C": {"prefactor_THz": 150.0, "log10_of_the_rate_per_second": {"r²SCAN": -6.3, "HSE06": -5.2, "DD-PBE0": -5.1, "HISS": -5.3, "HSE06, relaxed": -5.1}, "range_in_decades": 1.2, "H's_rate_over_D's": 1.7}, "250 °C": {"prefactor_THz": 100.0, "log10_of_the_rate_per_second": {"r²SCAN": -0.6, "HSE06": 0.2, "DD-PBE0": 0.3, "HISS": 0.2, "HSE06, relaxed": 0.3}, "range_in_decades": 0.9, "H's_rate_over_D's": 1.5}, "400 °C": {"prefactor_THz": 88.0, "log10_of_the_rate_per_second": {"r²SCAN": 2.6, "HSE06": 3.2, "DD-PBE0": 3.3, "HISS": 3.2, "HSE06, relaxed": 3.3}, "range_in_decades": 0.7, "H's_rate_over_D's": 1.4}}}]}], "note_on_the_runs": "A run of rough relaxations has up to four, with the time of all and the steps of the longest.", "run_times": ["rough r²SCAN relaxations of a search, in our DFT code, 16 runs (181 atoms): 145 to 630 s each on 8 vCPUs (AMD EPYC).", "rough r²SCAN bands, with their saddles and descents, in our DFT code, 47 runs (181 atoms): 338 to 2,580 s each on 8 vCPUs (AMD EPYC).", "a rough r²SCAN saddle and its descents, in our DFT code (181 atoms): 875 s on 4 vCPUs (Intel Xeon).", "r²SCAN saddle search and single point, in our DFT code, 6 runs (181 atoms): 320 to 641 s each on 8 vCPUs (AMD EPYC, AMD EPYC 9755).", "single points in HSE06, DD-PBE0, HISS, with the search for lower states, in our DFT code, 2 runs (181 atoms): 39 to 41 s each on one H100.", "HSE06 saddle search and single point, in our DFT code (181 atoms): 31 s on one H100.", "r²SCAN relaxation and single point, in our DFT code, 5 runs (181 atoms): 274 to 336 s each on 8 vCPUs (AMD EPYC, AMD EPYC 9755).", "HSE06 relaxation and single point, in our DFT code (181 atoms): 23 s on one H100.", "the whole cell's rough r²SCAN force constants, by finite differences, in our DFT code, 6 runs (181 atoms): 207 to 244 s each on one H200.", "the whole cell's rough r²SCAN force constants, by finite differences, in our DFT code, 2 runs (181 atoms): 207 to 221 s each on one H100.", "single points in HSE06, DD-PBE0, HISS, with the search for lower states, in our DFT code, 8 runs (181 atoms): 38 to 55 s each on one H200.", "HSE06 saddle search and single point, in our DFT code, 4 runs (181 atoms): 27 to 44 s each on one H200.", "HSE06 relaxation and single point, in our DFT code, 4 runs (181 atoms): 22 to 30 s each on one H200.", "single points in r²SCAN, HSE06, DD-PBE0, HISS, with the search for lower states, in our DFT code, 2 runs (181 atoms): 42 to 45 s each on one H100."]}